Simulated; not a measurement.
{"formula": "MnNi3Al2", "space_group": "P-3m1", "property": "surface energy and work function", "of": {"face": "(1 0 -1 0)", "termination": "NiAl, with MnNi at 1.17 Å beneath it as cut"}, "method": {"name": "r²SCAN on a slab", "program": "dft", "known_error": "In our r²SCAN tests on four faces of Fe and Ni, work functions were 0.25 to 1.0 eV too low, and Fe's mean surface energy matched measurement; other magnets' are untested."}, "notes": ["The slab was started in the crystal's magnetic order, and no other was tried at the face.", "The surface stress is rough: in our test on one face of a metal, it went from 0.8 to 1.9 N/m with the mesh and the thickness.", "The moments are sizes, for each element's outermost atoms, however deep those lie. Each is within a sphere whose radius is about 0.4 of its atom's shortest bond, so a change in that bond at the face changes the value by that alone.", "The cut breaks 29.6 Ni–Al (2.47 to 2.49 Å), 19.7 Ni–Ni (2.86 to 2.90 Å), 9.9 Al–Al (2.90 Å), 9.9 Mn–Al (2.86 Å) and 9.9 Mn–Ni (2.49 Å) bonds per nm², for the two new faces together.", "The slab is bare and stoichiometric. A learned potential (PET-OMat) chose its cut and starting positions, from which r²SCAN relaxed it. A reconstruction may have been missed, and no other thickness was tried.", "The remaining notes are on the crystal's structure and ground state.", "r²SCAN can give a metal moments that are too large, or that the real one lacks, and can choose the wrong order."], "structure": {"cell": {"a": 4.056, "c": 5.006}, "sites": [["Mn", "1a", 0, 0, 0], ["Ni", "1b", 0, 0, 0.5], ["Ni", "2d", "1/3", "2/3", 0.1705], ["Al", "2d", "1/3", "2/3", 0.6708]], "relaxed_in": "r²SCAN", "starting_structure": "a calculated one from the Alexandria database", "slab": {"atoms": 36, "thickness_A": 10.5, "surface_cell": {"a": 4.06, "b": 10.01, "gamma": 90.0}}}, "values": {"surface_energy_J_per_m2": 2.26, "work_function_eV": 4.54, "tensile_surface_stress_averaged_over_directions_N_per_m": 2.5, "outer_atoms_move_out_from_slab_middle_A": {"Ni": -0.15, "Al": -0.06}, "moment_within_spheres_of_topmost_atoms_μB": {"Ni": 0.33, "Mn": 3.64}, "their_moment_within_spheres_in_the_crystal_μB": {"Ni": 0.55, "Mn": 3.61}}, "ground_state": {"method": "r²SCAN", "program": "dft", "energy_above_hull_meV_per_atom": 10, "magnetic_order": "antiferromagnetic"}, "run_times": {"this_property": ["The learned potential PET-OMat, first guess at the structure, which DFT may not use (12 atoms): 6 s on 4 vCPUs (AMD EPYC).", "The learned potential PET-OMat, screening and relaxations of candidate slabs, 4 runs: from 28 s (at most 96 atoms, 1 face) to 2.7 min (at most 96 atoms, 12 faces) on 16 vCPUs (AMD EPYC), summing to 4.4 min.", "r²SCAN relaxation in a fixed cell, 4 runs (spin-polarised, cell with vacuum): from 23 s (24 atoms, 81 k-points, 5 steps) to 4.3 min (48 atoms, 54 k-points, 5 steps) on 16 vCPUs, summing to 8.3 min.", "r²SCAN single point, 8 runs (spin-polarised): from 44 s (12 atoms, 1,372 k-points) to 5.7 min (48 atoms, 112 k-points, cell with vacuum) on 16 vCPUs, summing to 19 min.", "Together these used 8.5 vCPU-hours.", "These runs were for 4 cuts of its faces together."]}}